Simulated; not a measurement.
{"formula": "AgZnIrF6", "space_group": "P-31c", "property": "orbital make-up of the electronic states", "method": {"name": "r²SCAN, with Löwdin's projections of the states", "program": "our DFT code", "known_error": "In our tests on 61 crystals, our DFT code and VASP agreed within 0.05 eV on a centre and 1 point on a share nine times in ten, but another choice of orbitals often changes a share by 10 to 60% of itself, and typically moves a centre by 0.1 eV, or by 0.3 for an early metal's d and 0.7 for a metal's p."}, "notes": ["Our DFT code projects the states on free atoms' orbitals, made orthogonal by Löwdin's method, and our own script averages over energy, so counts and shares are approximate.", "A shell's centre is the mean energy of the middle 80% of its filled states, over all its element's atoms, and its marks are the means around their 10% and 90% points. Its count includes its share of the bonds, so a formally empty shell has one too.", "What a shell has below the lowest energy that is counted, as in the 2s bands of N, O and F, is left out, so its count can be short.", "In our tests against measurement (in arXiv:1505.05245 and arXiv:2007.11150), r²SCAN put the d states of Zn and Cd 1.6 to 3.2 eV too high.", "Energies are from the valence-band top, and states are counted down to −12 eV, or −17 for Zn 3d. A shell may have gaps between its marks, so its centre is a mean and needn't be a level. Weight in a distant band can pull a mark far out, and the centre too.", "The shares of the highest filled and the lowest empty state are means over any states that are degenerate with them. Those within 0.3 eV can differ, since a flatter band nearby can outweigh that state.", "These states are calculated without spin–orbit coupling, which would split Ir 5d.", "The remaining notes are on the crystal's structure and ground state.", "r²SCAN puts Cu's and Ag's filled d levels too high, so such a compound's gap is typically 1 to 2 eV too narrow, and can close.", "With spin–orbit coupling a gap in r²SCAN is usually too narrow, so it needn't be nearer the real one than the gap without."], "caution": "Some of these results are doubtful; see the notes after them.", "structure": {"cell": {"a": 5.398, "c": 10.194}, "sites": [["Ag", "2b", 0, 0, 0], ["Zn", "2c", "1/3", "2/3", 0.25], ["Ir", "2d", "2/3", "1/3", 0.25], ["F", "12i", 0.0036, 0.359, 0.6471]], "relaxed_in": "r²SCAN", "starting_structure": "a calculated one from the Alexandria database"}, "values": {"filled_shells": {"Ag 4d": {"electrons_per_atom": 9.9, "centre_eV": -1.4, "lower_mark_eV": -2.4, "upper_mark_eV": -0.9}, "Zn 3d": {"electrons_per_atom": 10.0, "centre_eV": -5.42, "lower_mark_eV": -7.1, "upper_mark_eV": -3.4}, "Ir 5d": {"electrons_per_atom": 7.0, "centre_eV": -1.83, "lower_mark_eV": -7.1, "upper_mark_eV": -0.1}, "F 2p": {"electrons_per_atom": 5.6, "centre_eV": -5.42, "lower_mark_eV": -7.2, "upper_mark_eV": -3.2}}, "shares_within_0.3_eV_of_the_valence_band_top_percent": {"Ir 5d": 71, "F 2p": 20, "Ag 4d": 7, "the rest": 2}, "shares_within_0.3_eV_of_the_conduction_band_bottom_percent": {"F 2p": 3, "Ir 5d": 1, "the rest": 96}, "shares_of_the_highest_filled_state_percent": {"Ir 5d": 60, "F 2p": 23, "Ag 4d": 16, "the rest": 1}, "shares_of_the_lowest_empty_state_percent": {"F 2p": 1, "Ir 5d": 1, "the rest": 98}}, "ground_state": {"method": "r²SCAN", "program": "our DFT code", "energy_above_hull_meV_per_atom": 48, "magnetic_order": "none"}, "notes_on_the_results": {"notes": ["The rest of the states lies in shells that aren't named, such as most elements' outer s, or in no orbital, as between the atoms. At the conduction-band bottom it is so large that the named shells are a poor description. Most metals' empty p shells aren't projected on, so their neighbours' counts and shares take in part of that weight."]}, "run_times": {"this_property": ["Our DFT code, r²SCAN single point with density of states (18 atoms, 108 k-points, 864-point k-mesh for the density of states): 16 s on 16 vCPUs (AMD EPYC)."]}}